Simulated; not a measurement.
{"formula": "ZnTi(BO3)2", "space_group": "P2_1/c", "property": "point defect", "of": {"defect": "Si on B's site"}, "method": {"name": "DD-RSH-CAM supercell at one k-point, with the atoms held where r²SCAN left them after a search in PBEsol, and corrected for its size", "program": "Our DFT code for the hybrid's energies, with VASP 6.6.1 for the search and the defect's orbitals, our DFT code for the band gap and the permittivities, and pydefect 0.10.1 for the correction", "known_error": "Seventeen donors' levels were 0.19 eV from measured ones on average, but the six deeper than 0.1 eV were 0.4 off and the worst 1.7. Those checks against measurement, and any on this hybrid's levels in the notes, took its energies from VASP, and weren't repeated with our DFT code's, which are used here."}, "notes": ["Charges from +1 to −1 were calculated, in a supercell of 120 atoms whose images lie 10.5 Å apart. There, at one mean-value k-point, away from Γ, VASP relaxed ten defect structures with PBEsol, and then, with r²SCAN, the best at each charge that the defect held. A relaxation stops, often at its first step in the second functional, once it is predicted to gain under 4 meV more in the first or 8 meV in the second, and that gain is counted. One that runs out of steps may have up to 50 meV left. The size correction (after Kumagai and Oba) uses a static permittivity of 17 to 26 by axis.", "Only the nearest neighbours are listed, so longer bonds may be left out.", "The remaining notes are on the crystal's structure and ground state.", "In a wide-gap oxide of Ti, V, Nb, Ta, Mo or W, the gap in r²SCAN is typically 0 to 15% below the measured edge of absorption, by our tests."], "caution": "Some of these results are doubtful; see the notes after them.", "structure": {"cell": {"a": 4.433, "b": 5.65, "c": 8.614, "beta": 119.54}, "sites": [["Zn", "2a", 0, 0, 0], ["Ti", "2d", 0.5, 0, 0.5], ["B", "4e", 0.2483, 0.1294, 0.7472], ["O", "4e", 0.0642, 0.6735, 0.904], ["O", "4e", 0.2742, 0.1959, 0.9081], ["O", "4e", 0.4766, 0.5385, 0.7628]], "relaxed_in": "r²SCAN", "starting_structure": "a calculated one from the Open Quantum Materials Database"}, "values": {"host_band_gap_eV": 5.96, "stable_charges": [1, 0], "further_charges_may_be_stable": true, "transition_levels": [{"charges": "+1/0", "above_valence_band_eV": 3.98, "below_conduction_band_eV": 1.97}]}, "ground_state": {"method": "r²SCAN", "program": "our DFT code", "energy_above_hull_meV_per_atom": 72, "magnetic_order": "none"}, "notes_on_the_results": {"notes": ["VASP then ran DD-RSH-CAM on three of the defect's structures and on the perfect cell, with the atoms held. Those are the states that were stable in r²SCAN or might become so, and the hybrid hasn't tested any other charge. The valence-band top is the perfect cell's highest level, moved by r²SCAN's step from its k-point to the true top, and the gap of 6.0 eV is DD-RSH-CAM's by our DFT code. DD-RSH-CAM's share of exact exchange falls from 100% at short range to 23% at long range, which is the inverse of the crystal's electronic permittivity, and is half way between at 0.3 Å. Where a band edge is made of d levels whose shell isn't full, DD-RSH-CAM's gap can be far too wide: by 1 to 3 eV in the monoxides from MnO to NiO (Liu et al., 2020, J. Phys.: Condens. Matter 32, 015502). In our tests it is 0.7 eV too wide in TiO₂, whose shell is empty, and in LiCoO₂, whose cobalt has no moment, it is 6.5 eV where HSE06 gives 4.2. Our DFT code then ran each of VASP's DD-RSH-CAM supercells again, with its own PAW files, starting from VASP's spins, and sought no other spin. The hybrid's energies and forces, the potentials for its size corrections and the perfect cell's levels are all our DFT code's. VASP's runs give only the shapes and heights of the defect's orbitals, which decide whether a state counts, and the atoms' shares of the spin.", "As the Fermi level rises through the gap, the defect's charge goes from +1 to 0. (+1/0) lies 3.98 eV above the valence-band top and 1.97 eV below the conduction-band bottom. No negative state was found to be stable in the gap (but no starting structure put a second electron into the first one's distortion).", "Counting from the valence-band top, the study from r²SCAN's energies, in HSE06's gap of 4.4 eV, has (+1/0) at 3.34 eV. That puts (+1/0) 1.05 eV below HSE06's conduction-band bottom. That study's energy at a charge of 0 isn't plain r²SCAN's, whose self-interaction tends to spread a carrier. The trapped electron's energy is taken from its orbital, as calculated in the same structure without that carrier.", "At a charge of +1, it has 4 O at 1.59 to 1.70 Å, where B had 3 O at 1.38 Å, and lies 0.5 Å off the site. At a charge of 0, with one unpaired electron and 95% of the atoms' spin on one Ti, it has 4 O at 1.59 to 1.71 Å, where B had 3 O at 1.38 Å, and lies 0.5 Å off the site.", "With self-interaction taken out, the study in r²SCAN traps an electron 1.05 eV from the conduction-band bottom, at a charge of 0. Methods can differ by half an eV or more on such a carrier, even on one structure.", "At a charge of −1 the extra electrons spread widely from each of the search's usual starting structures that settled in PBEsol, whose conduction band lies too low. So four distorted starting structures were relaxed again at a k-point where that band lies 0.05 eV higher. None gave a settled structure with those electrons localised in the gap. A DX centre isn't ruled out."]}, "run_times": {"this_property": ["Our DFT code, r²SCAN DFPT permittivity and Born charges with their ground state (20 atoms, 48 k-points, further k-points of its own for the field's response): 12 s on 16 vCPUs (Intel Xeon).", "Our DFT code, RPA@r²SCAN dielectric matrix at one q-point with its ground state (20 atoms, 4 k-points, 783 empty bands, 150 eV screening cutoff): 29 s on 16 vCPUs (Intel Xeon).", "Our DFT code, DD-RSH-CAM single point (20 atoms, 36 k-points): 38 s on 16 vCPUs (Intel Xeon).", "Our DFT code, DD-RSH-CAM's screened stand-in single point with band energies (20 atoms, 36 k-points, bands at 5 k-points): 97 s on 16 vCPUs (Intel Xeon).", "Our DFT code, r²SCAN single point (20 atoms, 48 k-points): 5 s on 4 vCPUs (AMD EPYC).", "Our DFT code, HSE06 single point with band energies (20 atoms, 36 k-points, bands at 5 k-points): 2.6 min on 16 vCPUs (Intel Xeon).", "Our DFT code, r²SCAN single point with band energies (20 atoms, 96 k-points, bands at 4 k-points): 15 s on 4 vCPUs (Intel Xeon).", "Our DFT code, r²SCAN DFPT Γ-point phonons, permittivity and Born charges with their ground state (20 atoms, 48 k-points, further k-points of its own for the field's response): 46 s on 16 vCPUs (Intel Xeon).", "pydefect, finite-size charge corrections, 18 runs: 2 to 4 s each on 4 vCPUs, summing to 45 s.", "Our DFT code, DD-RSH-CAM single point of a supercell, 4 runs (120 atoms, 1 k-point): from 4.2 min to 38 min (spin-polarised) on 4 vCPUs (Intel Xeon), summing to 84 min.", "Its runs, timed or not, include those on the perfect crystal, and the semilocal search for the defect's structures."]}}